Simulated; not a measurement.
{"formula": "CaNi2Si3", "space_group": "C2/m", "property": "relaxed structure and formation energy", "method": {"name": "r²SCAN", "program": "dft", "known_error": "On alloys and other crystals with few anions or none in our tests, it missed measured formation enthalpies by 0.05 eV per atom and volumes by 1.5% on average. Its competing phases and elements may have used any of our builds. Put on one zero, their energies agreed within 0.13 meV per atom in nine of ten, but about one magnetic run in fifty ended in another state."}, "notes": ["A learned potential took the relaxation's first steps, and DFT finished it. No distortion of lower symmetry was looked for, except any that an order of spins or orbitals brings, so the crystal may be unstable against one.", "The hull is built from a list of measured and predicted phases of these elements, in the same method. Most of those were relaxed by a learned potential and then loosely by DFT, which in a few left the potential's cell as it was.", "In our tests the cohesive energies of 22 transition metals missed by 0.4 eV per atom on average, and a compound carries its elements' errors in proportion.", "The states at the Fermi level are averaged over about 0.1 eV.", "A label such as Ca1 counts that element's sites, in the structure's order.", "The formation energy is relative to fcc Ca, ferromagnetic fcc Ni and diamond Si.", "Our list of phases has no other structure of this formula, so none was compared."], "values": {"formation_energy_eV_per_atom": -0.526, "energy_above_hull_meV_per_atom": 54, "cohesive_energy_eV_per_atom": 4.76, "band_gap_eV": 0.0, "states_at_fermi_level_per_eV_per_atom": 0.24, "unenhanced_sommerfeld_coefficient_mJ_per_K2_per_mol_of_atoms": 0.57, "density_g_per_cm3": 4.61, "volume_Å3_per_atom": 14.52, "magnetic_order": "none", "dimensions_of_bonding": 3, "is_polar": false, "nearest_neighbours_Å": {"Ni–Si": 2.25, "Si–Si": 2.36, "Ca–Si": 2.92, "Ca–Ni": 2.97}, "neighbours": {"Ca1": "6 Ni (4 at 2.97 and 2 at 3.00 Å) and 10 Si (4 at 3.04, 4 at 3.14 and 2 at 3.20 Å)", "Ca2": "9 Si at 2.92 to 3.20 Å and 6 Ni (4 at 3.08 and 2 at 3.11 Å) [1 more Si at 3.53 Å]", "Ni1": "6 Si (1 at 2.38, 2 at 2.42 and 3 at 2.43 Å) and 3 Ca (1 at 3.00 and 2 at 3.11 Å)", "Ni2": "7 Si at 2.29 to 2.43 Å, 1 Ni at 2.53 Å and 2 Ca at 3.08 Å", "Ni3": "5 Si (2 at 2.25, 2 at 2.35 and 1 at 2.41 Å), 1 Ni at 2.53 Å and 4 Ca (2 at 2.97 and 2 at 3.08 Å)", "Si1": "4 Ni (2 at 2.35 and 2 at 2.43 Å), 4 Si at 2.56 Å and 4 Ca at 3.20 Å", "Si2": "4 Ni (2 at 2.25 and 2 at 2.40 Å), 3 Si (2 at 2.56 and 1 at 2.57 Å) and 3 Ca (1 at 2.99, 1 at 3.14 and 1 at 3.20 Å) [2 more Si at 2.99 Å]", "Si3": "4 Ni (1 at 2.30, 2 at 2.42 and 1 at 2.43 Å), 3 Si (1 at 2.57 and 2 at 2.63 Å) and 2 Ca at 2.96 Å [1 more Ca at 3.53 Å]", "Si4": "1 Si at 2.36 Å, 4 Ni (1 at 2.38, 1 at 2.41 and 2 at 2.43 Å) and 4 Ca (2 at 2.92 and 2 at 3.14 Å)", "Si5": "4 Ni (1 at 2.29, 1 at 2.35 and 2 at 2.42 Å), 3 Si (1 at 2.36 and 2 at 2.63 Å) and 3 Ca (2 at 3.04 and 1 at 3.12 Å) [2 more Si at 2.99 Å]"}, "shortest_distances_of_other_pairs_Å": {"Ca–Ca": 3.84}, "lowest_mixture_of_other_formulas": [{"formula": "Ca2Ni3Si6", "space_group": "Cmmm", "share_of_atoms": 0.611, "formation_energy_eV_per_atom": -0.566, "structure_is_from": "our own calculations"}, {"formula": "CaNi2Si2", "space_group": "I4/mmm", "share_of_atoms": 0.278, "formation_energy_eV_per_atom": -0.653, "structure_is_from": "the Materials Project"}, {"formula": "NiSi", "space_group": "Pnma", "share_of_atoms": 0.111, "formation_energy_eV_per_atom": -0.475, "structure_is_from": "the Materials Project"}], "energy_above_that_mixture_meV_per_atom": 54}, "structure": {"cell": {"a": 15.303, "b": 3.84, "c": 9.236, "beta": 105.59}, "sites": [["Ca", "2a", 0, 0, 0], ["Ca", "4i", 0.1509, 0, 0.705], ["Ni", "4i", 0.2036, 0, 0.1016], ["Ni", "4i", 0.3543, 0, 0.5577], ["Ni", "4i", 0.4951, 0, 0.2433], ["Si", "2d", 0, 0.5, 0.5], ["Si", "4i", 0.0513, 0, 0.3595], ["Si", "4i", 0.2206, 0, 0.3704], ["Si", "4i", 0.3502, 0, 0.0581], ["Si", "4i", 0.3628, 0, 0.8088]], "relaxed_in": "r²SCAN", "before_relaxation": {"source": "a calculated one from the Alexandria database", "space_group": "C2/m", "cell": {"a": 15.406, "b": 3.872, "c": 9.291, "beta": 105.36}, "sites": [["Ca", "2a", 0, 0, 0], ["Ca", "4i", 0.1514, 0, 0.7048], ["Ni", "4i", 0.2038, 0, 0.0998], ["Ni", "4i", 0.354, 0, 0.5571], ["Ni", "4i", 0.4941, 0, 0.2423], ["Si", "2d", 0, 0.5, 0.5], ["Si", "4i", 0.0512, 0, 0.3601], ["Si", "4i", 0.2207, 0, 0.3697], ["Si", "4i", 0.3507, 0, 0.0593], ["Si", "4i", 0.3635, 0, 0.8103]]}}, "notes_on_the_results": {"notes": ["The relaxed crystal is itself among the listed phases, one from Alexandria.", "No lower state came from starting with parallel spins.", "Its electrons could fill whole bands, but these overlap the next by at least 1.55 eV."]}, "run_times": {"relaxation_and_ground_state": ["The learned potential PET-OMat, first guess at the structure, which DFT may not use (18 atoms): 12 s on 4 vCPUs (AMD EPYC).", "r²SCAN single point, 5 runs (18 atoms): from 11 s (36 k-points, spin-polarised) to 49 s (144 k-points, spin-polarised, light settings) on 4 vCPUs (Intel Xeon), summing to 3.0 min.", "r²SCAN relaxation (18 atoms, 144 k-points, 6 steps): 4 s on one H100 GPU.", "r²SCAN relaxation (18 atoms, 400 k-points, 3 steps): 23 s on 16 vCPUs (AMD EPYC).", "r²SCAN single point with band energies (18 atoms, 200 k-points, bands at 277 k-points): 24 s on 16 vCPUs (AMD EPYC).", "Together these used 25 vCPU-minutes and 4 s of an H100."]}}